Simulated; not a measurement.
{"formula": "TiCl3", "space_group": "C2/m", "property": "one free layer's structure and bands, and the energy to peel it off the crystal", "method": {"name": "r²SCAN+U+rVV10 (U = 1.4 eV on Ti), with HSE06 for the gap that is marked so", "program": "dft", "known_error": "Layers with moments or a Hubbard U are all but untested against measurement, and in our tests of r²SCAN+rVV10 on others its exfoliation energies lay within the wide scatter of measurements for three crystals and 35% under the one measurement for a fourth, the gaps of 11 monolayers were on average a fifth narrower than tunnelling spectra give on a substrate (which itself narrows them), and the ionisation energies of three dichalcogenides were within 0.15 eV of the usual values on a substrate, so that with the narrow gaps their affinities came out 0.4 to 0.6 eV too large, while wide-gap BN's ionisation energy was 1.5 eV too small. Those tests were all without HSE06."}, "notes": ["The gap is called direct or indirect in the zone of the layer's magnetic cell.", "X lies along the layer's a, and Y along its b.", "Here k is in the reciprocal vectors of the layer's cell.", "The layer's gap and levels depend on the Hubbard U, and on the program: in our tests on three such layers, two programs' gaps differed by 0.03 to 0.5 eV.", "The layer's values leave out spin–orbit coupling.", "The free layer keeps the order of spins that it has within the crystal, and no other was tried.", "The shortest contact between the crystal's layers is Cl–Cl.", "The layer was relaxed with about 14 Å of vacuum between its images, keeping its symmetry, and wasn't tested for distortions or unstable vibrations. Its cell is converged to about 0.3% by its stress, with any steps made between relaxations in fixed cells.", "The space group and the ground state are the bulk crystal's, as are the sizes of the errors in the later notes, though their warnings about the method hold for the layer too.", "The remaining notes are on the crystal's structure and ground state.", "In our tests on five chlorides and bromides, the gap in r²SCAN with a U was up to 1.5 eV too narrow.", "r²SCAN+U+rVV10 can choose the wrong magnetic order, or give one to a crystal that really has none.", "A U can give moments to a compound with one d electron that really has none, as it does the metal SrVO₃, and VO₂, whose ions really pair.", "With a U, an order of the d orbitals can distort a crystal far more than it really does."], "caution": "Some of these results are doubtful; see the notes after them.", "values": {"exfoliation_energy_meV_per_Å2": 11.5, "exfoliation_energy_meV_per_atom": 47, "exfoliation_energy_from_a_better_stacking_meV_per_Å2": 11.9, "layer_band_gap_eV": 1.79, "layer_gap_is_direct": null, "layer_least_direct_gap_eV": 1.82, "layer_least_direct_gap_at": "Y", "layer_band_gap_hse06_eV": 2.7, "layer_ionisation_energy_eV": 6.64, "layer_electron_affinity_eV": 4.85, "layer_magnetic_order": "antiferromagnetic", "layer_thickness_between_outermost_nuclei_Å": 2.83, "layer_strain_when_freed_percent": {"least": 0.2, "greatest": 0.7}, "layer_spacing_in_the_crystal_Å": 5.87, "shortest_contact_between_layers_Å": 3.58}, "structure": {"free_layer": {"layer_group_in_its_standard_setting": "c2/m11", "cell": {"a": 6.133, "b": 10.861, "gamma": 90.0}, "columns": ["element", "x", "y", "height_Å", "moment_within_its_sphere_μB"], "atoms": [["Ti", 0.0, 0.3389, 0.0, 0.82], ["Ti", 0.0, 0.6611, 0.0, -0.82], ["Ti", 0.5, 0.161, 0.0, 0.82], ["Ti", 0.5, 0.8389, 0.0, -0.82], ["Cl", 0.1482, 0.5, -1.413, 0.0], ["Cl", 0.6482, 0.0, -1.413, 0.0], ["Cl", 0.1842, 0.1775, -1.38, -0.01], ["Cl", 0.1842, 0.8225, -1.38, 0.01], ["Cl", 0.6842, 0.3225, -1.38, -0.01], ["Cl", 0.6842, 0.6775, -1.38, 0.01], ["Cl", 0.3158, 0.3225, 1.38, -0.01], ["Cl", 0.3158, 0.6775, 1.38, 0.01], ["Cl", 0.8158, 0.1775, 1.38, -0.01], ["Cl", 0.8158, 0.8225, 1.38, 0.01], ["Cl", 0.3518, 0.0, 1.413, 0.0], ["Cl", 0.8518, 0.5, 1.413, 0.0]], "relaxed_in": "r²SCAN+U+rVV10 (U = 1.4 eV on Ti)"}, "bulk_crystal": {"cell": {"a": 6.093, "b": 10.834, "c": 5.868, "beta": 90.01}, "sites": [["Ti", "4g", 0, 0.1607, 0], ["Cl", "4i", 0.153, 0, 0.7602], ["Cl", "8j", 0.1821, 0.3242, 0.7654]], "relaxed_in": "r²SCAN+U+rVV10 (U = 1.4 eV on Ti)", "starting_structure": "a calculated one from the Materials Project"}}, "ground_state": {"method": "r²SCAN+U+rVV10", "program": "dft", "energy_above_hull_meV_per_atom": 0, "magnetic_order": "antiferromagnetic"}, "notes_on_the_results": {"notes": ["By an estimate from runs of rigid layers, the crystal would gain 0.4 meV/Å² by sliding its layers to another stacking.", "The layer's gap comes out indirect, with its valence top at Y and its conduction bottom at a point near k = (0.44, 0.5), but by under 0.1 eV, too little for the method to settle.", "In HSE06, by the DFT code, at the same positions and without spin–orbit coupling, the layer's gap is 2.70 eV. The crystal's gap in HSE06 is 2.59 eV.", "The cell given is the layer's magnetic one, with 2 times the area of its chemical cell.", "Its electrons with a Hubbard U keep the orbitals that they fill in the crystal.", "The remaining notes are on the crystal's structure and ground state.", "The crystal's relaxation began in space group P-31m with 8 atoms in the primitive cell, and didn't keep that symmetry."]}, "run_times": {"this_property": ["r²SCAN+U+rVV10 single point, 9 runs (16 atoms, spin-polarised): from 8 s to 23 s (both of those: 60 k-points) on 16 vCPUs, summing to 2.0 min.", "r²SCAN+U+rVV10 relaxation in a fixed cell, 4 runs (16 atoms, 12 k-points, spin-polarised, cell with vacuum): from 21 s to 39 s (both of those: 5 steps) on 16 vCPUs (AMD EPYC), summing to 1.9 min.", "r²SCAN+U+rVV10 single point with band energies, 2 runs (16 atoms, 12 k-points, spin-polarised, cell with vacuum): 64 s (bands at 44 k-points) and 80 s (bands at 35 k-points) on 16 vCPUs.", "HSE06 single point with band energies (16 atoms, 4 k-points, bands at 2 k-points, spin-polarised, cell with vacuum): 19 s on 32 vCPUs (AMD EPYC).", "HSE06 single point with band energies (16 atoms, 18 k-points, bands at 3 k-points, spin-polarised): 24 s on 16 vCPUs (AMD EPYC).", "Together these used 2.0 vCPU-hours."]}}